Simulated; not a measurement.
{"formula": "MgZr3Ni8", "space_group": "R3m", "property": "orbital make-up of the electronic states", "method": {"name": "r²SCAN, with Löwdin's projections of the states", "program": "our DFT code", "known_error": "In our tests on 61 crystals, our DFT code and VASP agreed within 0.05 eV on a centre and 1 point on a share nine times in ten, but another choice of orbitals often changes a share by 10 to 60% of itself, and typically moves a centre by 0.1 eV, or by 0.3 for an early metal's d and 0.7 for a metal's p."}, "notes": ["Our DFT code projects the states on free atoms' orbitals, made orthogonal by Löwdin's method, and our own script averages over energy, so counts and shares are approximate.", "A shell's centre is the mean energy of the middle 80% of its filled states, over all its element's atoms, and its marks are the means around their 10% and 90% points. Its count includes its share of the bonds, so a formally empty shell has one too.", "Energies are from the Fermi level, and states are counted down to −12 eV, or −17 for Zr 4d. A shell may have gaps between its marks, so its centre is a mean and needn't be a level. Weight in a distant band can pull a mark far out, and the centre too.", "Densities of states are of both spins, and are converged to about 5%, except beside narrow peaks and in dips. Those at the Fermi level are averaged over about 0.1 eV, so beside a steep edge they take in its tail.", "The rest of the states lies in shells that aren't named, such as most elements' outer s, or in no orbital, as between the atoms. Most metals' empty p shells aren't projected on, so their neighbours' counts and shares take in part of that weight."], "values": {"filled_shells": {"Zr 4d": {"electrons_per_atom": 3.2, "centre_eV": -2.72, "lower_mark_eV": -4.8, "upper_mark_eV": -0.6}, "Ni 3d": {"electrons_per_atom": 8.8, "centre_eV": -2.22, "lower_mark_eV": -3.7, "upper_mark_eV": -0.8}}, "states_at_the_fermi_level_per_eV_per_atom": 0.67, "mean_states_per_eV_per_atom_in_ranges_from_the_fermi_level": {"−1.5 to 0 eV": 1.45, "−0.3 to 0 eV": 0.71, "0 to 0.3 eV": 0.71, "0 to 1.5 eV": 0.84}, "shares_at_the_fermi_level_percent": {"Ni 3d": 59, "Zr 4d": 22, "the rest": 19}, "states_at_the_fermi_level_per_eV_per_atom_of_its_element": {"Zr 4d": 0.58, "Ni 3d": 0.59}}, "structure": {"cell": {"a": 4.845, "c": 23.833}, "sites": [["Mg", "3a", 0, 0, 0], ["Zr", "3a", 0, 0, 0.1225], ["Zr", "3a", 0, 0, 0.5074], ["Zr", "3a", 0, 0, 0.6341], ["Ni", "3a", 0, 0, 0.317], ["Ni", "3a", 0, 0, 0.8167], ["Ni", "9b", 0.165, 0.835, 0.4002], ["Ni", "9b", 0.1676, 0.8324, 0.899]], "relaxed_in": "r²SCAN", "starting_structure": "a calculated one from the Alexandria database"}, "ground_state": {"method": "r²SCAN", "program": "our DFT code", "energy_above_hull_meV_per_atom": 17, "magnetic_order": "none"}, "notes_on_the_results": {"notes": ["Within 1.5 eV of the Fermi level the density of states, per eV and atom and averaged over about 0.1 eV, is highest (2.94) at −1.35 eV. It stays above half of that from −1.58 to −0.93 eV, which reaches beyond those 1.5 eV. Within 1.5 eV of the Fermi level it is lowest (0.53) at +0.35 eV."]}, "run_times": {"this_property": ["Our DFT code, r²SCAN single point with density of states (12 atoms, 9×9×9 k-mesh, 16×16×16 k-mesh for the density of states): 99 s on 16 vCPUs (AMD EPYC)."]}}